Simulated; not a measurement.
{"film": "amorphous In–Ga–Zn oxide (In:Ga:Zn = 3:2:1)", "defect": "one F in place of an O", "series": "F atoms in place of O in amorphous In–Ga–Zn oxide (In:Ga:Zn = 3:2:1), from site to site", "method": "Plane-wave PAW DFT in our DFT code, at the one k-point (¼, ¼, ¼) and at the film's own fixed lattice. r²SCAN found the structures, with the middle of a smooth cutoff at 330 eV in the searches and then at 540 eV. HSE06, DD-PBE0 and HISS are single points at those structures, at 510 eV. DD-PBE0 has 1/ε∞ = 0.267 of exact exchange, by the film's calculated ε∞, and HISS is a double range-separated hybrid. An even number of electrons was relaxed without spin, and then tested for a lower magnetic state in r²SCAN, but not in the hybrids. \"HSE06, relaxed\" is no single point, but has each structure converged again in HSE06. At each charge DFT relaxed starting structures about the site. Where a first round of those gave a form of the wanted sort, with an even number of electrons, a learned potential proposed more. The lowest form of that sort was taken, which needn't be the lowest in the cell. Where hops were searched, it then settled, step by step, into any lower minimum that it reaches with its charge kept, either over less than 0.2 eV or, if that minimum is no hop away, by a way no higher than its lowest hop. The film wasn't annealed about it. At +1 it's the ion F⁻ at the chosen O's site, or within 2.5 Å of it. At −1, r²SCAN searched for a form that traps two further electrons on metals, of which one lies within 4.2 Å of that site or of the ion. Where there is none, or the level (+1/−1) lies over the conduction edge, it's a shallow donor as far as this search shows, and any such trap is at most metastable. Its starts had the ion at or beside its site, so that form and level are for an ion that has had no time to diffuse away. Parting into a neutral vacancy and a distant ion is often lower, and is estimated apart, where both were calculated. That adds the vacancy's formation energy to that of the added ion that is its cell's lowest in r²SCAN, with no interaction or barrier. Charge 0 wasn't searched, since all three traps of one electron that we tested gave it to the band in a larger cell. A formation energy has the Fermi level at the same method's conduction edge, counts F from ½F₂ and O from ½O₂ at rest, and has Kumagai and Oba's correction for a charge's images. A level (q/q′) is the Fermi level at which those charges' lowest forms tie. Unless they say otherwise, levels are counted from the same method's conduction edge in the perfect cell, with its atoms at rest, so a positive one is in the band. The valence edge is that cell's highest filled level, and a level under it means that the holes would rather be in the band. Two charges' forms may lie at different places, and what is calculated from both then includes the energy of that move. The edges are from a 2×2×2 mesh through Γ. Electrons that spread over more than a quarter of the atoms are the band's, and give no value. Atoms' charges and spins, lengths and harmonic wavenumbers are r²SCAN's, the last with all but the defect's own atoms held. A free energy adds the ideal gases, those atoms' modes and an O₂'s spin states, less the chosen O's three modes for each O of the film that those atoms include or replace, and no other change in the film's vibrations or edges. To see whether the glass itself had relaxed, each of r²SCAN's forms was undone and relaxed, which can miss a gain. A form one hop away wasn't, and may include one. It's the end of a hop that was recorded, and others may end lower. In, Ga and Zn count as bonded to O, F or N within 2.65, 2.35 and 2.5 Å, and to Cl within 0.35 more. Two anions are bonded within 2.1 Å, or 2.3 with Cl. A metal's count of O leaves out an added O₂. Its bond to O is broken or made if it passes that length by 0.15 Å on both sides. Coordinates are in Å from the middle of the defect's anions, or from the O that has most of a lone hole, as are a form's distances to the chosen site and to other forms. The film's change leaves out any atom that is added or taken out, with its bonds.", "film's_making": "The film is modelled by 8 cubic, periodic and stoichiometric cells of 174 atoms, with no surface and no hydrogen of their own. A learned potential cooled each from a melt, at 10 K/ps from 1,900 to 700 K, at no pressure. r²SCAN relaxed the cells to zero pressure, though a cube keeps a shear stress of about 1 GPa, and aged them: it put a vacancy (neutral, and +2) or a proton at each O, or a hydride beside each metal atom, relaxed, undid that and relaxed again, and kept any form that was over 0.04 eV lower with no O–O or metal–metal bond. A wider search can still find lower ones. A sputtered or ALD film isn't made so, and its structure may differ.", "known_errors": "At 30 sites of ten such defects in three compositions, r²SCAN's search was repeated with up to twice the starts and other random shakes. Of their 55 forms, 51 kept their energy within 0.05 eV. The other four differed by 0.3 to 0.5 eV (20 to 35% of r²SCAN's mean gap), two each way, so a search can miss a lower form. The two that fell were among the five traps beside F or Cl, so the level (+1/−1) may well be too high, there by 0.15 eV. In cells four times as large, relaxed again in r²SCAN at the lower cutoff and with no new search, 55 formation energies moved by 0.13 eV, and 39 levels by 0.12 (root mean squares; both about 9% of that gap). Those of charged added O, of two holes and of two trapped electrons moved by up to 0.5. At the same structures, 16 r²SCAN levels differed in VASP by 0.04 eV, and 47 formation energies by 0.08 (root mean squares; 3 and 6% of that gap). From each method's conduction edge, 27 two-electron levels of added O, and of N, F or Cl in an O's place, lay on average 0.60 eV higher in r²SCAN than in the RPA with G₀W₀'s edge, and 0.42 higher in HSE06 (20 and 14% of G₀W₀'s gap). DD-PBE0's and HISS's differed from the RPA's by 2 and 4% of it (root mean squares).", "lab_check": "No energy or level of this defect in an amorphous film was compared with a measurement, so those and their trends with composition are unchecked. In crystals, the enthalpies of making ZnF₂ and GaF₃ from their metals' oxides and F₂, with O₂ given off, were compared with measured ones, at 298 K and with r²SCAN's harmonic modes. HSE06's were 2.5% off (0.05 eV for each F; a root mean square), within our bar of 0.2 eV, r²SCAN's and DD-PBE0's 3%, and HISS's 6%. In crystalline In₂O₃ and ZnO, r²SCAN's search found no form that traps further electrons. That agrees with measured films of In₂O₃ and (Mg,Zn)O, in which F is a shallow donor, though most of their F gives no carrier. HSE06's gap of amorphous InGaZnO₄ is 21% under measured ones, and DD-PBE0's and HISS's are 8 to 9% over.", "cell": {"atoms": "In36 Ga24 Zn12 O102", "side_Å": 13.08, "film's_density_g/cm³": 6.15}, "site": "cell 8, site 107 (InGaZn2), an O that was chosen at random, apart from its cell's others", "that_O_in_the_perfect_film": {"its_metals_(and_how_many_O_each_has)": "Ga at 1.87 Å (5 O), Zn at 2.04 Å (4 O), Zn at 2.09 Å (5 O), In at 2.10 Å (5 O)", "Bader_charge_e": -1.3, "electron's_potential_energy_over_the_mean_at_O_eV": -0.27, "atoms_within_3.5_Å_of_it_xyz": "O 0.00 0.00 0.00; Ga 0.45 -0.90 -1.58; Zn -1.04 -0.99 1.45; Zn 1.23 0.90 1.43; In -0.94 1.67 -0.86; O 0.08 0.78 -2.60; O 0.58 -2.60 -0.73; O -0.11 2.59 0.95; O 0.27 -0.26 2.74; O -1.31 -1.47 -2.22; O 2.88 -0.12 0.92; O -2.67 0.11 1.72; O 2.38 -0.74 -2.08; O -2.94 1.21 -1.10"}, "cell's_gap_eV": {"r²SCAN": 1.42, "HSE06": 2.54, "DD-PBE0": 3.39, "HISS": 3.45, "HSE06, relaxed": 2.6}, "calculated_static_permittivity_in_the_correction": 14.0, "charges": [{"charge": "+1", "starting_structures": "25", "it_is": "a fluoride ion", "its_anions": [{"atom": "F", "its_metals_(and_how_many_O_each_has)": "In at 2.15 Å (4 O), Zn at 2.20 Å (3 O), Zn at 2.31 Å (4 O)", "Bader_charge_e": -0.8}], "from_the_chosen_site_Å": 0.13, "film's_change": {"furthest_move": "In by 1.23 Å", "move_over_0.5_Å": "1 In, 2 O and 1 Ga", "bonds_broken": "2 In–O", "bonds_made": "2 In–O and 1 Ga–O"}, "atoms_within_3.5_Å_xyz": "F 0.00 0.00 0.00; In -0.85 1.78 -0.86; Zn -1.00 -1.00 1.68; Zn 1.34 1.08 1.54; Ga 0.60 -0.94 -2.11; O 0.62 -2.41 -0.91; O 0.11 0.89 -2.53; O -0.03 2.59 0.96; O 0.35 -0.12 2.75; O -1.41 -1.35 -2.34; O 2.94 0.08 0.97; O -2.59 0.19 1.80; O -2.83 1.32 -1.02; O 2.55 -0.50 -2.04; O -2.02 -2.51 1.04", "its_own_atoms'_wavenumbers_cm⁻¹": [372, 254, 173], "formation_energy_eV": {"r²SCAN": -1.06, "HSE06": -0.81, "DD-PBE0": -0.44, "HISS": -0.41, "HSE06, relaxed": -0.77}, "of_which_the_images'_correction_in_r²SCAN_eV": 0.08, "to_add_for_a_free_energy_eV": {"against": "1 bar of F₂ and 0.2 bar of O₂", "100 °C": -0.08}}, {"charge": "−1", "starting_structures": "51, of which 29 shared their charge with a band, or had no bond to hold it", "it_is": "a fluoride ion, with two electrons trapped near it", "its_anions": [{"atom": "F", "its_metals_(and_how_many_O_each_has)": "Zn at 2.09 Å (3 O), Ga at 2.14 Å (4 O), In at 2.16 Å (4 O)", "Bader_charge_e": -0.8}], "trapped_electrons": {"of_the_highest_filled_level": "Ga with 3 O has 20% (and gains 0.62 e), Ga with 3 O has 18% (and gains 0.55 e)", "closest_of_those_metals": "Ga–Ga at 2.38 Å, against 3.04 in the perfect film"}, "from_the_chosen_site_Å": 0.64, "film's_change": {"furthest_move": "O by 1.48 Å", "move_over_0.5_Å": "4 O, 2 Ga and 1 In", "bonds_broken": "2 In–O and 3 Ga–O", "bonds_made": "3 In–O and 1 Ga–O"}, "atoms_within_3.5_Å_xyz": "F 0.00 0.00 0.00; Zn -0.50 -0.95 1.79; Ga 1.54 -0.42 -1.43; In -0.46 1.95 -0.82; O 1.19 -2.19 -0.87; Zn 1.85 1.21 1.47; O 2.61 0.47 -0.15; O 0.65 1.04 -2.37; O -1.04 -1.20 -2.32; O -2.06 0.29 1.92; O 0.94 -0.01 2.72; O 0.43 2.70 0.97; O -2.44 1.54 -0.90; O -1.48 -2.46 1.09; In -0.90 -2.82 -0.97; Ga -3.24 0.64 0.57", "its_own_atoms'_wavenumbers_cm⁻¹": [389, 303, 216], "trapped_electrons'_Kohn–Sham_level_from_the_conduction_edge_eV": {"r²SCAN": -0.31, "HSE06": -0.89, "DD-PBE0": -1.68, "HISS": -1.45, "HSE06, relaxed": -1.01}, "formation_energy_eV": {"r²SCAN": 1.5, "HSE06": 1.42, "DD-PBE0": 1.06, "HISS": 1.18, "HSE06, relaxed": 1.38}, "of_which_the_images'_correction_in_r²SCAN_eV": 0.06, "to_add_for_a_free_energy_eV": {"against": "1 bar of F₂ and 0.2 bar of O₂"}}], "between_the_charges'_forms_in_r²SCAN_Å": {"+1 and −1": 0.6}, "levels_from_the_conduction_edge_eV": {"(+1/−1)": {"r²SCAN": 1.28, "HSE06": 1.12, "DD-PBE0": 0.75, "HISS": 0.79, "HSE06, relaxed": 1.07}}, "stablest_of_these_charges_at_the_conduction_edge,_before_any_hop": {"r²SCAN": "+1", "HSE06": "+1", "DD-PBE0": "+1", "HISS": "+1", "HSE06, relaxed": "+1"}, "those_methods_agree_on_it": true, "formation_energy_of_this_site's_bare_vacancy,_before_any_settling_elsewhere,_by_charge_eV": {"+2": {"r²SCAN": 3.61, "HSE06": 3.84, "DD-PBE0": 4.62, "HISS": 4.98, "HSE06, relaxed": 3.9}, "0": {"r²SCAN": 4.02, "HSE06": 3.88, "DD-PBE0": 3.95, "HISS": 4.44, "HSE06, relaxed": 3.89}}, "energy_of_filling_it_from_½F₂,_with_electrons_at_the_conduction_edge_eV": {"from charge 0 to +1": {"r²SCAN": -5.08, "HSE06": -4.69, "DD-PBE0": -4.39, "HISS": -4.85, "HSE06, relaxed": -4.65}, "from charge +2 to +1": {"r²SCAN": -4.67, "HSE06": -4.65, "DD-PBE0": -5.07, "HISS": -5.4, "HSE06, relaxed": -4.67}}, "if_it_parts_into_that_vacancy_and_a_distant_ion": {"added_ions_compared_in_this_cell": 2, "formation_energy_of_the_lowest_at_−1_eV": {"r²SCAN": -3.33, "HSE06": -3.34, "DD-PBE0": -3.75, "HISS": -4.06, "HSE06, relaxed": -3.37}, "its_sum_with_the_neutral_vacancy's_eV": {"r²SCAN": 0.69, "HSE06": 0.55, "DD-PBE0": 0.2, "HISS": 0.38, "HSE06, relaxed": 0.51}, "that_sum_over_the_searched_form_at_−1_eV": {"r²SCAN": -0.81, "HSE06": -0.88, "DD-PBE0": -0.86, "HISS": -0.8, "HSE06, relaxed": -0.87}, "level_(+1/−1)_with_that_sum,_from_the_conduction_edge_eV": {"r²SCAN": 0.88, "HSE06": 0.68, "DD-PBE0": 0.32, "HISS": 0.39, "HSE06, relaxed": 0.64}}, "repeats": [{"method": "Exact exchange with RPA correlation in our DFT code, on r²SCAN's orbitals, with a screening cutoff of 200 eV and at the same k-point and structures. The program warns of so coarse a mesh, but in one InGaZnO₄ cell a 2×2×2 one moved a level and two barriers of vacancies or H by under 0.01 eV (about 1% of a barrier). The gap and the edge are G₀W₀'s, on r²SCAN, with a 2×2×2 mesh and a screening cutoff of 100 eV, and the images' correction is r²SCAN's.", "cell's_gap_eV": 2.93, "level_(+1/−1)_from_the_conduction_edge_eV": 0.78}], "notes": ["At charge +1, this is the form into which it settled while its hops were searched, 0.27 eV under the first search's lowest in r²SCAN. ", "At charge −1, in r²SCAN, the highest filled level lies within 0.55 eV of the conduction edge, so in a larger cell the band may take its electrons.", "At charge +1, the film doesn't go back once the defect is undone, but in r²SCAN stays 0.23 eV over where it began.", "In r²SCAN, HSE06, DD-PBE0, HISS and relaxed HSE06 it's a shallow donor here, unless the ion can leave its site behind, and this form at −1 is at most metastable."], "note_on_the_runs": "A run of rough relaxations has up to four, with the time of all and the steps of the longest.", "run_times": ["rough r²SCAN relaxations of a search, in our DFT code, 40 runs (174 atoms): 109 to 2,367 s each on 4 vCPUs (AMD EPYC, AMD EPYC 9755, Intel Xeon).", "relaxations with a learned potential, and not DFT (174 atoms): 6 s on one shared H100.", "r²SCAN relaxation and single point, in our DFT code, 5 runs (174 atoms): 240 to 527 s each on 8 vCPUs (AMD EPYC, AMD EPYC 9755, Intel Xeon).", "single points in HSE06, DD-PBE0, HISS, with the search for lower states, in our DFT code, 4 runs (174 atoms): 41 to 49 s each on one H100.", "HSE06 relaxation and single point, in our DFT code, 4 runs (174 atoms): 23 to 26 s each on one H100.", "r²SCAN force constants by finite differences, in our DFT code, 4 runs (174 atoms): 262 to 452 s each on 8 vCPUs (AMD EPYC, AMD EPYC 9755, Intel Xeon).", "the molecule F₂ in each method, with its modes, in our DFT code (2 atoms): 270 s on 8 vCPUs (AMD EPYC).", "the molecule O₂ in each method, in our DFT code (2 atoms): 291 s on 8 vCPUs (AMD EPYC).", "single point with r²SCAN, then GW, in our DFT code (174 atoms): 45 s on one H100.", "single point with r²SCAN, then the RPA, in our DFT code, 3 runs (174 atoms): 104 to 272 s each on one H100.", "single points in r²SCAN, HSE06, DD-PBE0, HISS, with the search for lower states, in our DFT code (174 atoms): 135 s on one H100.", "single points in HSE06, with the search for lower states, in our DFT code (174 atoms): 41 s on one H100."]}